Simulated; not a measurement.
{"film": "amorphous Na₂Si₂O₅", "guest": "Ga", "method": "Plane-wave PAW DFT in our DFT code, at Γ, in fixed periodic cells with one added atom of the guest. Many starts were proposed by a learned potential, and r²SCAN found every structure here, with a cutoff of 330 eV, coarse grids and a held total spin. Energies are single points at those structures, with a free spin and the program's search for lower electronic states, in r²SCAN, r²SCAN+rVV10 and PBEsol at 570 eV, and in HSE06 and DD-PBE0 at 510 eV. (The cutoffs are smooth, and the program's warnings quote their upper ends, 10% higher.) Another method may prefer another site, spin or path than r²SCAN's. DD-PBE0 is PBE0 with 1/ε∞ of exact exchange, here 0.44. A full shell with a wide gap was tested for a magnetic state only in r²SCAN. There is no spin–orbit coupling, and no thermal or zero-point term. A cell's highest filled and lowest empty Kohn–Sham levels are given where they lie at the guest, shifted for its images, which can put them outside the gap.", "cells": "The film is modelled by 6 periodic cells, with no surface, which were chosen from 8 for a low energy, a wide gap and few dangling bonds. First the learned potential PET-MAD-S 1.6 quenched them from the melt at a median rate of about 70 K/ps, with springs to keep hot anions from pairing. r²SCAN, in an earlier build of our DFT code, then aged each by keeping whichever of over 100 local disturbances lowered it, and r²SCAN+rVV10 relaxed it to zero stress. This record uses 2 of them.", "check_against_measurements": "We found no measured energy of solution or charge level to check these against. Ten ions' bonds in silica, two silicate glasses and As₂Se₃ were a mean of 3.7% from those in X-ray absorption, and mostly too long, which missed our mark of 3%. The measured ions have compensating charges nearby, which these lack, and six are in a glass of another composition.", "known_errors": "Cells scatter by a median 0.14 eV, and in 10 trials another seed's first search moved the stablest energy by a mean of 0.15 eV (each about 6% of a typical one), and at worst by 0.65 eV. In cells four times as large, 9 energies at charge +1 moved by a mean of 0.02 eV (about 1%), 16 at +2 by 0.10 eV (2%), and 10 at higher charges by 0.25 eV (5%), and at worst by 0.53 eV. About a tenth of charged sites have a potential that is centred away from the guest, and can be further off. VASP's r²SCAN, at the same structures, differed from 21 energies of solution by a mean of 0.04 eV (1.5%). A search twice as hard found a site over 0.1 eV lower for 16 of 81 charges, and ended that much higher for 3. Real films have rarer and deeper sites, and other defects, than a few small cells do, and their density may differ.", "film_alone": {"atoms_in_a_cell": {"Na": 24, "O": 60, "Si": 24}, "density_g_per_cm3": 2.49, "r²SCAN_permittivity_at_Γ_as_a_median_of_three_cells": {"static": 5.92, "optical": 2.27}, "gap_at_Γ_eV": {"r²SCAN": 4.28, "r²SCAN+rVV10": 4.16, "PBEsol": 3.69, "HSE06": 5.36, "DD-PBE0": 8.0}}, "definitions": "An energy of solution is that of moving one atom from its own crystal (orthorhombic (α) Ga, relaxed in each semilocal method on a dense mesh), or from the vacuum, to the lowest site found in a cell. Any electrons go to or from the middle of that method's gap. A real contact sets another Fermi level, and each eV higher adds the charge × 1 eV, so a negative energy needn't mean that the metal dissolves. A charge is the whole cell's, and needn't be the guest's oxidation state. Its images are corrected by Kumagai and Oba's scheme. Charges from 0 to +3 were tried. A learned potential relaxed over 100 starts in a cell, in its voids and its bonds, and at each charge r²SCAN relaxed the lowest few and some others. In cell 1 r²SCAN also started from low sites found there for Ru, Ta, Pd and Al. In cell 2 r²SCAN also started from low sites found there for Zn, Co and Mn. The guest replaces no atom, so a slow reaction with the film could end lower. A charge has values only if r²SCAN leaves no loose electron, hole or spin in the film in at least half of the cells, though the film's own bonds may take up or give a pair of electrons. A level under 0 or over the gap lies in a band. Two of the film's atoms count as bonded up to 0.33 Å over their covalent radii's sum, unless both are Si, Ge, B or P and they share two or more N, O or C neighbours. A bond is listed as broken or made only if their distance also changes by over 0.5 Å, and a metal's contacts with metals, Si or Ge aren't listed.", "references'_moments_μB": {"the_free_atom": 1.0}, "methods_agree_on": {"the_sign_from_its_crystal": true, "the_sign_from_the_free_atom": true}, "doubts": ["Some of these results are doubtful; see the notes after them."], "notes_on_the_results": {"doubts": ["At charge 0 in cell 2, in r²SCAN, r²SCAN+rVV10, PBEsol, HSE06 and DD-PBE0, an electron lies in the film, away from the guest.", "At charge 0 in cell 2, the program questions the state or energy in HSE06 and DD-PBE0 (gap_may_close).", "At charge +2 in cell 1, in r²SCAN, r²SCAN+rVV10, PBEsol, HSE06 and DD-PBE0, an electron lies in the film, away from the guest.", "At charge +2 in cell 1, the program questions the state or energy in HSE06 and DD-PBE0 (gap_may_close)."]}, "run_times": ["the guest's starting places, by geometry alone, 2 runs: 8 to 13 s each on 4 vCPUs (AMD EPYC 9755).", "relaxations with a learned potential, and not DFT, 16 runs (109 atoms): 6 to 39 s each on one shared H100.", "relaxations at each charge, in r²SCAN at the searches' cutoff, in our DFT code, 2 runs (109 atoms): 72 to 98 s each on one H100.", "relaxations at each charge, in r²SCAN at the searches' cutoff, in our DFT code, 10 runs (109 atoms): 175 to 764 s each on 4 vCPUs (AMD EPYC 9755).", "relaxations of the film with the guest taken out, in r²SCAN at the searches' cutoff, in our DFT code, 5 runs (108 atoms): 315 to 595 s each on 4 vCPUs (AMD EPYC 9755).", "single points in r²SCAN, with the search for lower states, in our DFT code, 5 runs (108 atoms): 76 to 410 s each on 8 vCPUs (AMD EPYC 9755).", "single points in r²SCAN, then r²SCAN+rVV10, then PBEsol, with the search for lower states, in our DFT code, 10 runs (108 to 109 atoms): 43 to 258 s each on 8 vCPUs (AMD EPYC, AMD EPYC 9755).", "single points in HSE06, then DD-PBE0, with the search for lower states, in our DFT code, 2 runs (108 atoms): 13 to 14 s each on one H200.", "single points in HSE06, then DD-PBE0, with the search for lower states, in our DFT code, 8 runs (109 atoms): 15 to 29 s each on one H100.", "the free atom in r²SCAN, in our DFT code (1 atoms): 166 s on 8 vCPUs (AMD EPYC).", "the free atom in r²SCAN+rVV10, in our DFT code (1 atoms): 173 s on 8 vCPUs (AMD EPYC).", "the free atom in PBEsol, in our DFT code (1 atoms): 154 s on 8 vCPUs (AMD EPYC).", "the free atom in HSE06, in our DFT code (1 atoms): 164 s on 8 vCPUs (AMD EPYC).", "the free atom in DD-PBE0, in our DFT code (1 atoms): 852 s on 8 vCPUs (Intel Xeon).", "the guest's own crystal, relaxed in r²SCAN, in our DFT code (4 atoms): 36 s on 8 vCPUs (AMD EPYC).", "the guest's own crystal, relaxed in r²SCAN+rVV10, in our DFT code (4 atoms): 31 s on 8 vCPUs (AMD EPYC).", "the guest's own crystal, relaxed in PBEsol, in our DFT code (4 atoms): 22 s on 8 vCPUs (AMD EPYC)."]}